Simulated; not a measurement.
{"formula": "Na4LiCo3O8", "space_group": "C2/m", "property": "effective masses", "method": {"name": "r²SCAN+U without spin–orbit coupling or phonons, as the bare bands' conductivity masses, averaged over each edge's carriers at 300 K", "program": "The DFT code and BoltzTraP2 26.3.1"}, "notes": ["A carrier's mass is the harmonic mean over directions.", "The distance to the next band is the least at one k-point, among the states within 0.1 eV of the edge.", "The moments are held in their order, which a real crystal may have lost at 300 K. Another order, even of nearly the same energy, can halve or double a heavy mass.", "The calculated cell is nearly 8 copies of a smaller one. That folds the bands, so the next band can be the same one, brought from another wavevector.", "These masses can depend strongly on the U, and with the same U two codes differed by a quarter in one of our tests. Real carriers in such a crystal may hop as small polarons, which are left out.", "The remaining notes are on the crystal's structure and ground state.", "In our tests on oxides, the gap in r²SCAN with a U missed measured ones by 0.5 eV on average, and was about as often too wide as too narrow.", "r²SCAN+U can choose the wrong magnetic order, or give one to a crystal that really has none.", "With a U, an order of the d orbitals can distort a crystal far more than it really does."], "caution": "Some of these results are doubtful; see the notes after them.", "structure": {"cell": {"a": 9.979, "b": 5.791, "c": 6.171, "beta": 122.91}, "sites": [["Na", "2a", 0, 0, 0], ["Na", "2b", 0, 0.5, 0], ["Na", "4e", 0.25, 0.25, 0], ["Li", "2c", 0, 0, 0.5], ["Co", "2d", 0, 0.5, 0.5], ["Co", "4f", 0.25, 0.25, 0.5], ["O", "4i", 0.2408, 0, 0.6899], ["O", "4i", 0.268, 0, 0.3061], ["O", "8j", 0.0272, 0.2625, 0.3078]], "relaxed_in": "r²SCAN+U (U = 2.3 eV on Co)", "starting_structure": "a guess, made by putting other elements into another crystal's structure, and relaxing or resizing it with learned potentials"}, "values": {"electron_mass_mₑ": 2.1, "electron_masses_by_direction_mₑ": {"along b": 1.1, "at 4° from c": 2.4, "at 4° from the normal to the bc plane": 9.2}, "electron_density_of_states_mass_mₑ": 3.4, "effective_density_of_conduction_states_at_300_K_per_cm3": 1.5e+20, "distance_to_the_next_conduction_band_of_its_spin_eV": 0.0, "hole_mass_mₑ": 5.1, "hole_masses_by_direction_mₑ": {"at 3° from a": 2.4, "along b": 6.9, "at 3° from the normal to the ab plane": 41}, "hole_density_of_states_mass_mₑ": 8.9, "effective_density_of_valence_states_at_300_K_per_cm3": 6.7e+20, "distance_to_the_next_valence_band_of_its_spin_eV": 0.09}, "ground_state": {"method": "r²SCAN+U", "program": "dft", "energy_above_hull_meV_per_atom": 22, "magnetic_order": "antiferromagnetic"}, "notes_on_the_results": {"notes": ["The gap of these bands, 1.10 eV, is well under HSE06's, 2.34, but HSE06 can overstate the gaps of such compounds, so either may be the nearer.", "A check of the slopes at some points suggests that the interpolation makes the electrons about 9% too heavy.", "The remaining notes are on the crystal's structure and ground state.", "The crystal's structure is within 0.1 Å of space group R-3m.", "The crystal's relaxation began in space group R-3m with 16 atoms in the primitive cell, and didn't keep that symmetry."], "on_the_method": {"known_error": "We have no test on magnets or on bands as narrow as its holes', whose masses depend strongly on the functional and the U, and whose real carriers often hop as small polarons."}}, "run_times": {"this_property": ["r²SCAN+U single point with band energies, 7 runs (32 atoms, 144 k-points, spin-polarised): from 47 s (bands at 252 k-points) to 3.9 min (bands at 320 k-points) on 16 vCPUs, summing to 14 min.", "BoltzTraP2, band interpolation and Boltzmann transport (32 atoms, 14 bands, 690 irreducible k-points): 33 s on 4 vCPUs (Intel Xeon).", "Together these used 3.8 vCPU-hours."]}}